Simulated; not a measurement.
{"formula": "Sc2Ru3Ga2", "space_group": "C2/m", "property": "orbital make-up of the electronic states", "method": {"name": "r²SCAN, with Löwdin's projections of the states", "program": "our DFT code", "known_error": "In our tests on 61 crystals, our DFT code and VASP agreed within 0.05 eV on a centre and 1 point on a share nine times in ten, but another choice of orbitals often changes a share by 10 to 60% of itself, and typically moves a centre by 0.1 eV, or by 0.3 for an early metal's d and 0.7 for a metal's p."}, "notes": ["Our DFT code projects the states on free atoms' orbitals, made orthogonal by Löwdin's method, and our own script averages over energy, so counts and shares are approximate.", "A shell's centre is the mean energy of the middle 80% of its filled states, over all its element's atoms, and its marks are the means around their 10% and 90% points. Its count includes its share of the bonds, so a formally empty shell has one too.", "Energies are from the Fermi level, and states are counted down to −12 eV, or −17 for Sc 3d, Ga 4s and Ga 4p. A shell may have gaps between its marks, so its centre is a mean and needn't be a level. Weight in a distant band can pull a mark far out, and the centre too.", "Densities of states are of both spins, and are converged to about 5%, except beside narrow peaks and in dips. Those at the Fermi level are averaged over about 0.1 eV, so beside a steep edge they take in its tail.", "The rest of the states lies in shells that aren't named, such as most elements' outer s, or in no orbital, as between the atoms. Most metals' empty p shells aren't projected on, so their neighbours' counts and shares take in part of that weight.", "The d shell of Sc is wide enough to take in part of the neighbours' states, so its weight in the filled states and at the Fermi level can be too high."], "values": {"filled_shells": {"Sc 3d": {"electrons_per_atom": 1.8, "centre_eV": -2.15, "lower_mark_eV": -4.6, "upper_mark_eV": -0.6}, "Ru 4d": {"electrons_per_atom": 7.4, "centre_eV": -2.27, "lower_mark_eV": -4.0, "upper_mark_eV": -0.8}, "Ga 4s": {"electrons_per_atom": 1.1, "centre_eV": -7.33, "lower_mark_eV": -9.4, "upper_mark_eV": -2.7}, "Ga 4p": {"electrons_per_atom": 2.2, "centre_eV": -3.54, "lower_mark_eV": -6.9, "upper_mark_eV": -0.9}}, "states_at_the_fermi_level_per_eV_per_atom": 0.26, "mean_states_per_eV_per_atom_in_ranges_from_the_fermi_level": {"−1.5 to 0 eV": 0.88, "−0.3 to 0 eV": 0.29, "0 to 0.3 eV": 0.27, "0 to 1.5 eV": 0.47}, "shares_at_the_fermi_level_percent": {"Ru 4d": 59, "Sc 3d": 19, "Ga 4p": 14, "Ga 4s": 2, "the rest": 6}, "states_at_the_fermi_level_per_eV_per_atom_of_its_element": {"Sc 3d": 0.17, "Ru 4d": 0.37, "Ga 4s": 0.016, "Ga 4p": 0.13}}, "structure": {"cell": {"a": 8.067, "b": 4.346, "c": 6.441, "beta": 104.65}, "sites": [["Sc", "4i", 0.2997, 0, 0.8435], ["Ru", "2a", 0, 0, 0], ["Ru", "4i", 0.4019, 0, 0.3152], ["Ga", "4i", 0.1101, 0, 0.398]], "relaxed_in": "r²SCAN", "starting_structure": "a calculated one from the Alexandria database"}, "ground_state": {"method": "r²SCAN", "program": "our DFT code", "energy_above_hull_meV_per_atom": 62, "magnetic_order": "none"}, "notes_on_the_results": {"notes": ["Within 1.5 eV of the Fermi level the density of states, per eV and atom and averaged over about 0.1 eV, is highest (1.38) at −1.15 eV. Within 1.5 eV of the Fermi level it is lowest (0.25) at +0.15 eV."]}, "run_times": {"this_property": ["Our DFT code, r²SCAN single point with density of states (7 atoms, 486 k-points, 3,179-point k-mesh for the density of states): 30 s on 16 vCPUs (AMD EPYC)."]}}